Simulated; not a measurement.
{"defect": "a dangling bond on Si, backed by three N", "passivant": "P in place of the Si", "place": "5.1 Å into the amorphous Si₃N₄ from interface 2, the N face, (000-1), of Al₀.₂₅Ga₀.₇₅N under Si₃N₄", "stack": "Si₃N₄ on the polar faces of Al₀.₂₅Ga₀.₇₅N", "series": ["one dangling bond's passivants (at H166, a dangling bond on Si, backed by three N) in a stack of Si₃N₄ on the polar faces of Al₀.₂₅Ga₀.₇₅N, by the passivant", "P in place of the Si on the dangling bonds in a stack of Si₃N₄ on the polar faces of Al₀.₂₅Ga₀.₇₅N", "P in place of the X (X is the site's own atom), at the dangling bond that H166 leaves in a stack of Si₃N₄ on the polar faces of Al₀.₂₅Ga₀.₇₅N, and in stacks of the same bonding, by the channel's share of Al"], "model": "The clean cell has 292 atoms and is 11.5 × 11.5 Å in the plane. It repeats 12 Å of Al₀.₂₅Ga₀.₇₅N and 11 Å of amorphous Si₃N₄, with no vacuum. In the plane the Al₀.₂₅Ga₀.₇₅N has r²SCAN's lattice constant of GaN (a = 3.184 Å). About a quarter of each plane's cations are Al, at random, but its band edges are an ordered alloy's. The film is one small network of about 3.0 g/cm³, which stands in for the glass. 10% of its atoms are H, which its band edges and permittivity leave out. Interface 1 has ten Ga–N and three Al–N bonds to the film. Interface 2 has seven N–Si bonds to the film, with three threefold N atoms left unbonded to it. Both faces' bonding was chosen by counting electrons, to fill every bond and to offset the crystal's polarisation. In r²SCAN the highest filled level, which lies mostly on N in the film, is 0.5 eV over the channel's valence edge. The cell has one twofold N atom, five fourfold N atoms and one fivefold Si atom. The cell has the bonds of a model of Si₃N₄ on the polar faces of GaN. That is one of 48 networks that were annealed by switching bonds under a model of springs, with 21 H atoms on chosen sorts of site. The learned potential PET-MAD relaxed the lowest, and r²SCAN chose among eight for a low energy, a clean gap, a small field in the channel and a usual density. The cell was aged until 47 anneals and pushes with PET-MAD proposed nothing that r²SCAN put 0.01 eV lower. r²SCAN then relaxed its atoms and its period. A real interface has many local structures, and this is only one.", "method": "Plane-wave PAW DFT in our DFT code, with waves that fade out about a cutoff of 510 eV and end at 561, the one k-point (¼, ¼, ¼) and 0.01 eV of Gaussian smearing. The meta-GGA r²SCAN and the screened hybrid HSE06 each relaxed all the atoms, at a fixed lattice. The learned potential PET-MAD, which knows no charge, relaxed 12 starts of the bare defect and 14 with the passivant, and proposed their forms. Rough neutral single points, and then the relaxed states' orbitals, suggested which charges could be stable with the Fermi level between about 0.4 and 5.1 eV on HSE06's scale below. No charge past ±4 was tried, nor past ±2 in a cell that differs from the clean one only by an O atom or an added H. r²SCAN relaxed the likeliest forms, and any that were built by rule, with the charge +1, 0 or −1 when bare and +2, +1, 0, −1 or −2 with the passivant. HSE06 relaxed the lowest of them, and further starts. Each charge's lowest state was then solved again with a free spin and a search for lower electronic states. A charge counts only if it stays at the defect, and its periodic images are removed by this study's own solution of Komsa and Pasquarello's model for layered dielectrics. The single points are only of the charges that HSE06 holds. So small a cell can't show a shallow level. A layer's band edges are calculated apart, in the same functional on a k-mesh, and lined up by the potential at its inner atoms. They are the bulk material's, and lack a thin layer's confinement, though a monolayer's are those of the lone sheet. A crystal's have r²SCAN's shift from spin–orbit coupling, which nothing else has, and a glass's lie in the tails of its bands. No energy has vibrations or temperature.", "known_errors": "Against 10 measured activation energies of H₂'s reaction with dangling bonds and of the H's loss, with zero-point terms, HSE06 was 0.35 eV off on average (16% of their size). That missed our marks, but beat predicting no change between like cases. The others' mean misses were: HISS 0.36 eV (17%), r²SCAN 0.39 eV (18%). At the Si and Ge of a channel, its barriers counted from H₂ in the gas were on average 0.33 eV too low (21%), and its energies to free an H atom 0.48 eV too high (18%). Some of the measured barriers count from H₂ dissolved in the oxide, which could move that first error by 0.1 eV (6%) either way. Those are all in Si, SiGe, SiC or SiO₂, and no other material's, passivant's or step's energy was checked. r²SCAN's anharmonic X–H stretches were on average 2.6% from 12 measured ones, some of them on free surfaces. That failed our check, as it did no better between like cases than predicting no change. Against 10 measured levels of dangling bonds at Si and SiC under SiO₂, HSE06 was 0.58 eV off on average (28% of the gap). That failed our check, as it did no better between like cases than predicting no change. On Si its +1/0 levels were on average 0.31 eV too low (28%), and its 0/−1 levels 0.13 eV too high (12%). On SiC those of a C adatom over a second-layer C, which may not be the measured centre, were 2.01 eV too high (62%). On the hollow site, which was tried afterwards, its +1/0 level was 0.43 eV too low (13%), and its 0/−1 level 0.92 eV too high (28%). Against 46 measured levels of main-group defects in bulk crystals, placed in the middle of such stacks' channels, HSE06 gave a value for 43, and was 0.13 eV off on average (7% of the gap). That missed our marks, but beat predicting no change between like cases. Against 24 measured levels of transition metals placed likewise, HSE06 was 0.18 eV off on average (13% of the gap). That passed our check. Against 9 measured levels in insulators, which are less surely assigned, HSE06 gave a value for 7, and was 0.54 eV off on average (8% of the insulator's calculated gap), mostly too low. That missed our marks, but beat predicting no change between like cases. Against 36 measured valence offsets at insulators, HSE06 was 0.73 eV off on average (36% of their size), mostly too low. That missed our marks, but beat predicting no change between like cases. HSE06's isotropic hyperfine couplings were a median of 22% from 9 measured ones. That missed our marks, but beat predicting no change between like cases. This stack's HSE06 barrier for holes from Al₀.₂₅Ga₀.₇₅N into amorphous Si₃N₄, at its (0001) face, is 0.83 eV (19% of the latter layer's calculated gap) under one laboratory's measurement. This stack's HSE06 barrier for electrons from Al₀.₂₅Ga₀.₇₅N into amorphous Si₃N₄, at its (0001) face, is 0.70 eV (94%) over one laboratory's measurement. At the nitride's K centre (a dangling bond on Si with three N behind it), HSE06 had the neutral's spin on that Si, as measured, at 6 of 6 sites, and the measured negative U at 2 of 6 sites (with no value at 1). The mean of its two levels was 1.22 eV too low (27% of the gap). This is no independent check. A 4×4 k-mesh moved r²SCAN's formation energies of seven defects by up to 0.03 eV (about 1%) in a stack on Si that is 12 Å wide, and a Si vacancy's by 0.18 eV (about 5%) in one of 11 Å. The search for forms had one round unless the method says two, and it can miss a lower one, above all in a glass. After one round, a harder search put some charge over 0.1 eV lower in r²SCAN in 18 of 70 random defects, by 0.55 eV on average (19% of those formation energies) and up to 1.3. After two, a third round did so in 8 of 50 others, by 0.47 eV on average (23% of those formation energies) and up to 1.0. A state with fewer than two unpaired electrons had our DFT code's light search for lower electronic states, and its standard one lowered none of 180 such states. In 139 defects, VASP's r²SCAN levels on the same structures differed by 0.02 eV on average (0.8% of the first layer's HSE06 gap). In 73 cases drawn at random, a wider search from another seed found a passivated form over 0.1 eV lower in r²SCAN for 21, by up to 3.44 eV (74% of its binding energy). In 69 cases, VASP's r²SCAN binding energy on the same structures differed by 0.03 eV on average (0.5%).", "notes": ["In HSE06 the valence band of amorphous Si₃N₄ reaches into the gap of Al₀.₂₅Ga₀.₇₅N, to 0.69 eV, so a level or a Fermi level under that lies in that band.", "Bare: A level within about 1 eV of an edge of amorphous Si₃N₄ may be that of a carrier which the glass traps by itself, beside the defect.", "With the passivant: A level within about 1 eV of an edge of amorphous Si₃N₄ may be that of a carrier which the glass traps by itself, beside the defect.", "With the passivant: At a level outside the gap of Al₀.₂₅Ga₀.₇₅N, one of the two charges would in time give its carrier to those bands. It stays at the defect here, since this thin cell's gap is wider or its own atoms hold it."], "conventions": "Edges, levels and orbitals count from each functional's own valence edge of Al₀.₂₅Ga₀.₇₅N, where that layer comes nearest to the bare defect. A built-in field makes that edge vary with depth, which moves any energy that changes the charge. A binding energy is what it takes to remove the passivant, and a reaction energy is negative where passivation gives energy off. A solid element has its r²SCAN structure, a dense k-mesh, and no spin unless it's Cr, Mn, Fe, Co or Ni. An energy at an edge or at mid-gap has the Fermi level there in Al₀.₂₅Ga₀.₇₅N, and each defect in its lowest held charge. Atoms keep their numbers in the clean stack, added ones follow those, and z runs across the layers. Each near atom is at its periodic image nearest the defect, so a bond may cross the cell's edge. An IAO charge is an atom's charge in our DFT code's intrinsic atomic orbitals.", "band_edges_eV": {"HSE06": {"Al₀.₂₅Ga₀.₇₅N": {"valence": 0.0, "conduction": 3.72}, "amorphous Si₃N₄": {"valence": 0.69, "conduction": 5.14}}, "HISS": {"Al₀.₂₅Ga₀.₇₅N": {"valence": 0.0, "conduction": 4.6}, "amorphous Si₃N₄": {"valence": 0.63, "conduction": 5.91}}, "TASK": {"Al₀.₂₅Ga₀.₇₅N": {"valence": 0.0, "conduction": 3.68}, "amorphous Si₃N₄": {"valence": 0.79, "conduction": 5.3}}, "r²SCAN": {"Al₀.₂₅Ga₀.₇₅N": {"valence": 0.0, "conduction": 2.9}, "amorphous Si₃N₄": {"valence": 0.75, "conduction": 4.31}}, "G₀W₀ from HSE06, in the bulk crystal, on HSE06's scale, with no like correction to the defect's levels": {"known_error": "G₀W₀'s edges aren't shown to be better than the hybrids'. It has no vertex terms or vibrations, its gap of Si is 1.41 eV, or 26% over the 1.12 measured at room temperature, and a start from r²SCAN made seven crystals' gaps 6 to 15% narrower.", "Al₀.₂₅Ga₀.₇₅N": {"valence": -0.83, "conduction": 3.66}}}, "reaction_energy_at_mid-gap_eV": {"exchanging atoms with black P and Si": {"HSE06": -0.22, "HISS": -0.16, "r²SCAN": -0.05}}, "effect on the gap of Al₀.₂₅Ga₀.₇₅N": {"bare, it has a deep level in the gap; with the passivant, it has a deep level in the gap": ["HSE06", "HISS", "TASK", "r²SCAN"]}, "lowest_held_charges_as_the_Fermi_level_rises_through_that_gap": {"bare": {"HSE06": ["+1", "0", "−1"], "HISS": ["+1", "0", "−1"], "TASK": ["+1", "0", "−1"], "r²SCAN": ["+1", "0", "−1"]}, "passivated": {"HSE06": ["+2", "+1", "0", "−1"], "HISS": ["+2", "+1", "0", "−1", "−2"], "TASK": ["+2", "+1", "0", "−1", "−2"], "r²SCAN": ["+2", "+1", "0", "−1"]}}, "charge_transition_levels_eV": {"bare": {"+1/0": {"HSE06": 1.84, "HISS": 2.2, "TASK": 1.45, "r²SCAN": 1.22}, "0/−1": {"HSE06": 3.17, "HISS": 3.76, "TASK": 3.02, "r²SCAN": 2.65}}, "passivated": {"+2/+1": {"HSE06": 0.89, "HISS": 1.18, "TASK": 0.6, "r²SCAN": 0.32}, "+1/0": {"HSE06": 1.71, "HISS": 2.21, "TASK": 1.37, "r²SCAN": 1.2}, "0/−1": {"HSE06": 3.45, "HISS": 3.94, "TASK": 3.02, "r²SCAN": 2.7}, "−1/−2": {"HSE06": 3.8, "HISS": 4.42, "TASK": 3.48, "r²SCAN": 3.21}}}, "agreement_of_the_functionals": {"all_give_the_reaction_with_the_elements_one_sign": true}, "bare_at_mid-gap_in_HSE06": [{"charge": "0", "net_spin_moment_mu_B": 1, "atoms": [{"atom": "Si165", "bonds_angstrom": {"N287": 1.697, "N257": 1.716, "N252": 1.753}, "bond_angles_degrees": [98.0, 104.1, 116.1], "iao_charge": 1.09, "iao_charge_in_the_clean_stack": 1.24}], "largest_move_of_a_host_atom_angstrom": {"within 5 Å": 0.03, "beyond": 0.01}, "hirshfeld_spins": {"Si165": 0.57}, "hyperfine_couplings_MHz": [{"atom": "Si165", "isotope": "Si-29", "isotropic": -834.8, "principal_values": [-960.0, -772.9, -771.6]}, {"atom": "N252", "isotope": "N-14", "isotropic": 27.4, "principal_values": [23.9, 24.1, 34.4]}, {"atom": "N287", "isotope": "N-14", "isotropic": 18.1, "principal_values": [15.3, 15.7, 23.3]}, {"atom": "N257", "isotope": "N-14", "isotropic": 12.1, "principal_values": [8.6, 8.9, 18.7]}], "localised_orbitals": [{"eV": 1.22, "spin": "up", "filling": 1.0, "share_on_the_near_atoms": 0.83, "largest_shares": {"Si165": 0.46, "N257": 0.09, "N252": 0.08}}, {"eV": 3.98, "spin": "down", "filling": 0.0, "share_on_the_near_atoms": 0.84, "largest_shares": {"Si165": 0.48}}], "included_correction_for_periodic_images_eV": 0.0}], "passivated_in_HSE06": [{"charge": "+2", "net_spin_moment_mu_B": 0, "atoms": [{"atom": "P293", "bonds_angstrom": {"N257": 1.518, "N287": 1.581, "N252": 1.604}, "bond_angles_degrees": [114.4, 116.8, 125.1], "iao_charge": 1.68}, {"atom": "Si210", "bonds_angstrom": {"N264": 1.696, "N279": 1.712, "N179": 1.719, "N258": 1.826}, "bond_angles_degrees": [89.1, 103.3, 109.9, 111.1, 113.8, 126.8], "iao_charge": 1.49, "iao_charge_in_the_clean_stack": 1.49}, {"atom": "N257", "bonds_angstrom": {"P293": 1.518, "Si189": 1.702}, "bond_angles_degrees": [109.9], "iao_charge": -0.94, "iao_charge_in_the_clean_stack": -1.1}], "new_bonds_angstrom": {"Si210–N258": 1.83, "N252–P293": 1.6, "N257–P293": 1.52, "N287–P293": 1.58}, "broken_bonds_angstrom": {"Si210–N257": 3.16}, "largest_move_of_a_host_atom_angstrom": {"within 5 Å": 1.03, "beyond": 0.3}, "localised_orbitals": [{"eV": 2.2, "spin": "both", "filling": 0.0, "share_on_the_near_atoms": 0.89, "largest_shares": {"P293": 0.42, "N257": 0.17, "N252": 0.08, "N287": 0.08}}], "included_correction_for_periodic_images_eV": 0.5}, {"charge": "+1", "net_spin_moment_mu_B": 1, "atoms": [{"atom": "P293", "bonds_angstrom": {"N257": 1.571, "N287": 1.651, "N252": 1.694}, "bond_angles_degrees": [105.9, 107.2, 116.0], "iao_charge": 1.33}, {"atom": "Si210", "bonds_angstrom": {"N264": 1.701, "N279": 1.705, "N179": 1.713, "N258": 1.838}, "bond_angles_degrees": [89.0, 103.6, 109.2, 109.9, 114.0, 127.9], "iao_charge": 1.5, "iao_charge_in_the_clean_stack": 1.49}, {"atom": "N257", "bonds_angstrom": {"P293": 1.571, "Si189": 1.672}, "bond_angles_degrees": [108.9], "iao_charge": -1.04, "iao_charge_in_the_clean_stack": -1.1}], "new_bonds_angstrom": {"Si210–N258": 1.84, "N252–P293": 1.69, "N257–P293": 1.57, "N287–P293": 1.65}, "broken_bonds_angstrom": {"Si210–N257": 3.06}, "largest_move_of_a_host_atom_angstrom": {"within 5 Å": 1.02, "beyond": 0.29}, "hirshfeld_spins": {"P293": 0.46, "N257": 0.21, "N252": 0.07}, "hyperfine_couplings_MHz": [{"atom": "P293", "isotope": "P-31", "isotropic": 1412.3, "principal_values": [1256.5, 1260.5, 1719.8]}, {"atom": "N257", "isotope": "N-14", "isotropic": 9.9, "principal_values": [-3.0, -2.8, 35.5]}, {"atom": "N252", "isotope": "N-14", "isotropic": 24.5, "principal_values": [20.0, 20.3, 33.1]}, {"atom": "N287", "isotope": "N-14", "isotropic": 24.8, "principal_values": [21.0, 21.4, 31.9]}], "localised_orbitals": [{"eV": 2.68, "spin": "down", "filling": 0.0, "share_on_the_near_atoms": 0.89, "largest_shares": {"P293": 0.43, "N257": 0.19, "N252": 0.07}}], "included_correction_for_periodic_images_eV": 0.12}, {"charge": "0", "net_spin_moment_mu_B": 0, "atoms": [{"atom": "P293", "bonds_angstrom": {"N287": 1.675, "N257": 1.711, "N252": 1.755}, "bond_angles_degrees": [94.5, 98.2, 109.3], "iao_charge": 0.98}], "new_bonds_angstrom": {"N252–P293": 1.76, "N257–P293": 1.71, "N287–P293": 1.68}, "largest_move_of_a_host_atom_angstrom": {"within 5 Å": 0.08, "beyond": 0.03}, "localised_orbitals": [{"eV": 0.75, "spin": "both", "filling": 1.0, "share_on_the_near_atoms": 0.7, "largest_shares": {"P293": 0.27, "N257": 0.11, "N252": 0.1, "N173": 0.05}}], "included_correction_for_periodic_images_eV": 0.0, "near_atoms_angstrom": {"P293": [0.0, 0.0, 0.0], "N287": [1.52, 0.42, -0.56], "N257": [0.5, -1.51, 0.63], "N252": [-0.31, 0.82, 1.52], "Si212": [-1.33, 2.09, 1.0], "Si189": [-0.76, -1.91, 1.73], "H170": [1.14, -0.93, -2.35], "Si233": [2.71, 0.5, 0.71], "N247": [-0.77, 2.77, -0.54], "Si225": [1.93, 1.56, -1.78], "N273": [-2.44, -1.1, 1.49], "Si210": [2.2, -2.1, 0.36], "N260": [2.05, 1.77, 1.64], "Si230": [0.85, 1.34, 2.78], "N262": [0.6, 1.82, -2.82], "Si202": [-0.83, 2.56, -2.25], "N279": [3.08, -1.04, 1.4]}}, {"charge": "−1", "net_spin_moment_mu_B": 1, "atoms": [{"atom": "P293", "bonds_angstrom": {"N287": 1.673, "N257": 1.7}, "bond_angles_degrees": [94.5], "iao_charge": 0.65}, {"atom": "Si189", "bonds_angstrom": {"N252": 1.718, "N273": 1.758, "N257": 1.773, "N248": 1.78}, "bond_angles_degrees": [104.6, 105.3, 105.5, 107.3, 115.6, 117.4], "iao_charge": 1.42, "iao_charge_in_the_clean_stack": 1.46}, {"atom": "N235", "bonds_angstrom": {"Si223": 1.692, "Si195": 1.694}, "bond_angles_degrees": [104.9], "iao_charge": -1.19, "iao_charge_in_the_clean_stack": -1.12}], "new_bonds_angstrom": {"Si189–N252": 1.72, "N257–P293": 1.7, "N287–P293": 1.67}, "broken_bonds_angstrom": {"Si189–N235": 3.06}, "largest_move_of_a_host_atom_angstrom": {"within 5 Å": 1.16, "beyond": 0.79}, "hirshfeld_spins": {"P293": 0.49, "N287": 0.1}, "hyperfine_couplings_MHz": [{"atom": "P293", "isotope": "P-31", "isotropic": 72.9, "principal_values": [-183.6, -153.2, 555.4]}, {"atom": "Si189", "isotope": "Si-29", "isotropic": -32.8, "principal_values": [-36.5, -31.5, -30.5]}, {"atom": "H170", "isotope": "H-1", "isotropic": -14.6, "principal_values": [-30.9, -29.6, 16.8]}, {"atom": "N169", "isotope": "N-14", "isotropic": 20.2, "principal_values": [18.4, 18.5, 23.7]}], "localised_orbitals": [{"eV": 2.33, "spin": "up", "filling": 1.0, "share_on_the_near_atoms": 0.89, "largest_shares": {"P293": 0.4, "N287": 0.13, "H170": 0.09, "N257": 0.07}}, {"eV": 4.31, "spin": "down", "filling": 0.0, "share_on_the_near_atoms": 0.87, "largest_shares": {"P293": 0.4, "H170": 0.1, "N287": 0.09}}], "included_correction_for_periodic_images_eV": 0.11}, {"charge": "−2", "net_spin_moment_mu_B": 0, "atoms": [{"atom": "P293", "bonds_angstrom": {"N287": 1.735, "N257": 1.759}, "bond_angles_degrees": [90.0], "iao_charge": 0.36}, {"atom": "Si189", "bonds_angstrom": {"N252": 1.714, "N257": 1.741, "N273": 1.775, "N248": 1.808}, "bond_angles_degrees": [101.9, 102.5, 107.4, 112.0, 115.0, 116.6], "iao_charge": 1.41, "iao_charge_in_the_clean_stack": 1.46}, {"atom": "N235", "bonds_angstrom": {"Si223": 1.689, "Si195": 1.695}, "bond_angles_degrees": [105.2], "iao_charge": -1.19, "iao_charge_in_the_clean_stack": -1.12}], "new_bonds_angstrom": {"Si189–N252": 1.71, "N257–P293": 1.76, "N287–P293": 1.74}, "broken_bonds_angstrom": {"Si189–N235": 3.12}, "largest_move_of_a_host_atom_angstrom": {"within 5 Å": 1.22, "beyond": 0.81}, "localised_orbitals": [{"eV": 3.25, "spin": "both", "filling": 1.0, "share_on_the_near_atoms": 0.86, "largest_shares": {"P293": 0.36, "N287": 0.1, "H170": 0.08, "Si212": 0.08}}], "included_correction_for_periodic_images_eV": 0.46}], "higher_forms_with_the_passivant": {"charge +1": {"r²SCAN": [{"eV_higher": 0.5, "net_spin_moment_mu_B": 1, "new_bonds_angstrom": {"N252–P293": 1.66, "N257–P293": 1.64, "N287–P293": 1.62}}]}, "charge 0": {"r²SCAN": [{"eV_higher": 0.25, "net_spin_moment_mu_B": 0, "new_bonds_angstrom": {"Si210–N258": 1.85, "N252–P293": 1.82, "N257–P293": 1.63, "N287–P293": 1.73}, "broken_bonds_angstrom": {"Si210–N257": 3.0}}, {"eV_higher": 0.48, "net_spin_moment_mu_B": 0, "new_bonds_angstrom": {"Si189–N252": 1.72, "N257–P293": 1.64, "N287–P293": 1.61}, "broken_bonds_angstrom": {"Si189–N235": 2.99}}]}}, "run_times": ["r²SCAN relaxation in our DFT code, 5 runs (291 to 292 atoms): 58 to 180 s each on 16 vCPUs (AMD EPYC).", "search of the defect's forms with the learned potential PET-MAD, 2 runs (291 atoms): 311 to 424 s each on 16 vCPUs (AMD EPYC).", "r²SCAN single point with a search for lower states in our DFT code, 4 runs (291 to 292 atoms): 119 to 241 s each on 16 vCPUs (AMD EPYC).", "r²SCAN rough single points on the proposed forms in our DFT code, 3 runs (291 atoms): 37 to 137 s each on 16 vCPUs (AMD EPYC).", "HSE06 relaxation in our DFT code (292 atoms): 342 s on 16 vCPUs (AMD EPYC).", "HSE06 single point with a search for lower states in our DFT code, 4 runs (291 to 292 atoms): 37 to 47 s each on one H200.", "HSE06 relaxation in our DFT code, 3 runs (291 atoms): 20 to 26 s each on one H200.", "HISS single point with a search for lower states in our DFT code, 4 runs (291 to 292 atoms): 54 to 76 s each on one H200.", "TASK single point with a search for lower states in our DFT code, 4 runs (291 to 292 atoms): 134 to 199 s each on 16 vCPUs (AMD EPYC).", "r²SCAN relaxation in our DFT code, 11 runs (291 to 292 atoms): 13 to 32 s each on one H100.", "r²SCAN single point with a search for lower states in our DFT code, 5 runs (291 atoms): 12 to 19 s each on one H100.", "HSE06 relaxation in our DFT code, 5 runs (291 atoms): 15 to 37 s each on one H100.", "HSE06 single point with a search for lower states in our DFT code, 5 runs (291 atoms): 37 to 60 s each on one H100.", "HISS single point with a search for lower states in our DFT code, 5 runs (291 atoms): 51 to 68 s each on one H100.", "TASK single point with a search for lower states in our DFT code, 5 runs (291 atoms): 13 to 20 s each on one H100."]}